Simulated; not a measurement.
{"formula": "RuRhIn2", "space_group": "Fm-3m", "property": "Bader charges", "method": {"name": "r²SCAN, with Bader's analysis of the density", "program": "our DFT code", "known_error": "In our tests on over 100 crystals, our DFT code's and VASP's mean charges of an element differed by 0.01 e in the median, and by about 0.3 e at most, in perchlorates, where our DFT code's match a calculation with all the electrons."}, "notes": ["A Bader charge is not an oxidation state: in a salt it's usually smaller, and in an alloy it also counts how the atoms share the space.", "Our own script averages the atoms' charges, and gives any maximum of the density on a bond between two like atoms of a non-metal or metalloid to those atoms.", "Electrons between the atoms, as in an electride, count as an atom's unless the density has a maximum there."], "values": {"mean_charges_e": {"Ru": -0.59, "Rh": -0.71, "In": 0.65}, "mean_basin_volumes_Å3": {"Ru": 18.0, "Rh": 17.9, "In": 14.8}}, "structure": {"cell": {"a": 6.4}, "sites": [["Ru", "4a", 0, 0, 0], ["Rh", "4b", 0.5, 0.5, 0.5], ["In", "8c", 0.25, 0.25, 0.25]], "relaxed_in": "r²SCAN", "starting_structure": "a calculated one from the Alexandria database"}, "ground_state": {"method": "r²SCAN", "program": "our DFT code", "energy_above_hull_meV_per_atom": 59, "magnetic_order": "none"}, "run_times": {"this_property": ["Our DFT code, r²SCAN single point with Bader charges (4 atoms, 15×15×15 k-mesh): 6 s on 4 vCPUs (AMD EPYC)."]}}